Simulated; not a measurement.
{"formula": "RbNpSbO6", "space_group": "Imma", "property": "magnetic ground state among collinear orders", "method": {"name": "r²SCAN", "program": "dft", "known_error": "On compounds of Ce, Yb and the actinides in our tests, it told rightly whether a magnet has a net moment or is an antiferromagnet in 29 of 41, and gave moments to 30 of 43 that have no magnetic order."}, "notes": ["The moments are spins alone, and a site's is that within a sphere whose radius is about 0.4 of its atom's shortest bond.", "A label such as O3 counts that element's sites, in the structure's order.", "The values with spin–orbit coupling rest on a further run, with no atom moved and the spins started along c. All the others leave it out. A small change in an actinide's spin doesn't show that the coupling matters little.", "A partly filled 5f shell has several states in r²SCAN, and a calculation can end in one that is up to 0.1 eV per atom above the lowest, with another gap and another ranking of the magnetic orders.", "The moments on neptunium are the spins alone, without the orbital moment, which opposes the spin and is usually as large or larger. The real moments on neptunium, and their order, may be quite different, or they may vanish.", "r²SCAN puts the filled 5f levels of neptunium too high and the empty ones too low, so the real gap may be much wider than r²SCAN's, as it was by 1.5 to 2 eV in our tests of three dioxides.", "With spin–orbit coupling a gap in r²SCAN is usually too narrow, so it needn't be nearer the real one than the gap without."], "caution": "Some of these results are doubtful; see the notes after them.", "values": {"magnetic_order": "antiferromagnetic", "kind_of_order_is_decided_in_this_method": true, "net_moment_μB_per_formula_unit": 0.0, "site_moments_μB": {"Np": [1.01, -1.01], "O3": [0.03, -0.03]}, "with_spin_orbit": {"sizes_of_spin_moments_μB": {"Np": 0.94}}, "without_it_on_the_same_k_points": {"sizes_of_spin_moments_μB": {"Np": 1.01}}, "list_of_orders": [{"order": "the ground state's order (spins opposed in all of the Np–Np pairs at 3.90 Å, all at 6.47 Å and none at 7.29 Å)", "energy_meV_per_magnetic_atom": -7.8}, {"order": "spins opposed in all of the Np–Np pairs at 3.90 Å, half at 6.47 Å and all at 7.29 Å", "energy_meV_per_magnetic_atom": -7.1}, {"order": "spins opposed in all of the Np–Np pairs at 3.90 Å, none at 6.47 Å and none at 7.29 Å", "energy_meV_per_magnetic_atom": -6.8}, {"order": "spins opposed in half of the Np–Np pairs at 3.90 Å, half at 6.47 Å and all at 7.29 Å", "energy_meV_per_magnetic_atom": -3.8}, {"order": "parallel spins", "energy_meV_per_magnetic_atom": 0}]}, "structure": {"cell": {"a": 7.286, "b": 7.805, "c": 10.691}, "sites": [["Rb", "4e", 0, 0.25, 0.6007], ["Np", "4a", 0, 0, 0], ["Sb", "4c", 0.25, 0.25, 0.25], ["O", "4e", 0, 0.25, 0.3165], ["O", "4e", 0, 0.25, 0.93], ["O", "16j", 0.198, 0.068, 0.1248]], "relaxed_in": "r²SCAN", "starting_structure": "a calculated one from the Alexandria database"}, "ground_state": {"method": "r²SCAN", "program": "dft", "energy_above_hull_meV_per_atom": 0}, "notes_on_the_results": {"notes": ["By their coarse meshes of k-points, the list's energies can be several meV off.", "Spins are opposed in all of the Np–Np pairs at 3.90 Å. The spins form alternating (011) layers, 3.2 Å apart.", "This is the lowest state found from nine collinear starts. The list's distances and energies, per Np, are from rougher runs with fewer k-points, on the structure relaxed from parallel spins. With the full k-points, and relaxed only where that promised a gain, this state lies 7.8 meV per Np below parallel spins. Relaxing this order promised next to no gain, so its structure is the one to which the parallel start relaxed. The list leaves out further states, from −3.8 up."]}}